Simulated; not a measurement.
{"formula": "Sr2BiIrO6", "space_group": "P2_1/c", "property": "surface energy and work function", "of": {"face": "(0 1 0)", "termination": "O, with O at 0.21 Å and Sr at 1.06 Å beneath it as cut"}, "method": {"name": "r²SCAN on a slab", "program": "dft", "known_error": "In our r²SCAN tests on four faces of Fe and Ni, work functions were 0.25 to 1.0 eV too low, and Fe's mean surface energy matched measurement; other magnets' are untested."}, "notes": ["The slab was started in the crystal's magnetic order, and no other was tried at the face.", "The surface stress is rough: in our test on one face of a metal, it went from 0.8 to 1.9 N/m with the mesh and the thickness.", "The moments are sizes, for each element's outermost atoms, however deep those lie. Each is within a sphere whose radius is about 0.4 of its atom's shortest bond, so a change in that bond at the face changes the value by that alone.", "The cut breaks 12.6 Sr–O (2.60 to 2.74 Å), 4.2 Bi–O (2.30 Å) and 4.2 Ir–O (2.01 Å) bonds per nm², for the two new faces together.", "The slab is bare and stoichiometric. A learned potential (PET-OMat) chose its cut and starting positions, from which r²SCAN relaxed it. A reconstruction may have been missed, and no other thickness was tried.", "The values leave out spin–orbit coupling.", "The remaining notes are on the crystal's structure and ground state.", "Without a U, r²SCAN can turn an insulating oxide or halide with moments into a metal.", "The magnetic orders were compared without spin–orbit coupling, which is strong on Ir, and can change which is lowest.", "r²SCAN can give a metal moments that are too large, or that the real one lacks, and can choose the wrong order."], "caution": "Some of these results are doubtful; see the notes after them.", "structure": {"cell": {"a": 5.813, "b": 5.984, "c": 10.007, "beta": 124.82}, "sites": [["Sr", "4e", 0.2664, 0.049, 0.7507], ["Bi", "2a", 0, 0, 0], ["Ir", "2d", 0.5, 0, 0.5], ["O", "4e", 0.1802, 0.0317, 0.2744], ["O", "4e", 0.2718, 0.6913, 0.0459], ["O", "4e", 0.3683, 0.2262, 0.0547]], "relaxed_in": "r²SCAN", "starting_structure": "a calculated one from the Alexandria database", "slab": {"atoms": 40, "thickness_A": 12.0, "surface_cell": {"a": 5.81, "b": 8.21, "gamma": 90.7}}}, "values": {"surface_energy_J_per_m2": 0.77, "work_function_eV": null, "tensile_surface_stress_averaged_over_directions_N_per_m": -0.7, "outer_atoms_move_out_from_slab_middle_A": {"O": -0.35}, "moment_within_spheres_of_topmost_atoms_μB": {"Ir": 0.69}, "their_moment_within_spheres_in_the_crystal_μB": {"Ir": 0.79}}, "ground_state": {"method": "r²SCAN", "program": "dft", "energy_above_hull_meV_per_atom": 42, "magnetic_order": "antiferromagnetic"}, "notes_on_the_results": {"notes": ["The crystal has next to no gap, but the slab has one of 0.46 eV, and its Fermi level is taken at the middle of that. So its levels are unreliable, and aren't given as values.", "By its gap, even the slab's middle seems to have lost the crystal's carriers. So the surface energy and stress may depend on the slab's thickness, and needn't be a thick crystal's."]}, "run_times": {"this_property": ["The learned potential PET-OMat, first guess at the structure, which DFT may not use (20 atoms): 8 s on 4 vCPUs (Intel Xeon).", "The learned potential PET-OMat, screening and relaxations of candidate slabs, 4 runs (at most 96 atoms): from 93 s (1 face) to 5.5 min (14 faces) on 16 vCPUs, summing to 10 min.", "r²SCAN relaxation in a fixed cell, 4 runs (spin-polarised, cell with vacuum): from 8.1 min (80 atoms, 20 k-points, 8 steps) to 13 min (80 atoms, 20 k-points, 6 steps) on 16 vCPUs (Intel Xeon), summing to 39 min.", "r²SCAN single point, 7 runs (spin-polarised): from 3.5 min (20 atoms, 805 k-points) to 12 min (40 atoms, 100 k-points, cell with vacuum) on 16 vCPUs (Intel Xeon), summing to 50 min.", "r²SCAN single point with band energies, 2 runs (spin-polarised, cell with vacuum): 7.3 min (80 atoms, 35 k-points, bands at 17 k-points) and 7.7 min (40 atoms, 70 k-points, bands at 29 k-points) on 16 vCPUs (Intel Xeon).", "Together these used 31 vCPU-hours.", "These runs were for 4 cuts of its faces together."]}}